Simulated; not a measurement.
{"guest": "B", "face": "CoSi(100)", "about": "B in place of Co, from the face inwards. That bears on whether it gathers at the face of a growing film of CoSi, or is buried in it. The face was cut from the crystal with a = 4.42 Å, with Co and Si outermost. In r²SCAN+rVV10 a thinner clean slab has a lower magnetic state, which isn't used.", "method": "Plane-wave PAW DFT in VASP 6.6.1, with its usual datasets at 450 eV. rev-vdW-DF2 made the structures, from the proposals of the learned potential PET-MAD. RPBE, BEEF-vdW and r²SCAN+rVV10 are single points on those, with all lengths scaled to each one's own lattice. The face is an ideal one, in a small cell with no other defect, and energies are electronic unless they say otherwise. The slab is Co40Si40, 9.7 Å thick with its lowest 24 atoms held, in a cell of 0.78 nm² by 23.3 Å. Its k-mesh is 3×3 for structures and 4×4 shifted for energies, which are extrapolated from a Gaussian smearing of 0.2 eV, and have a dipole correction. The slab's runs have no spin, and each state was tested for a magnet from one start in rev-vdW-DF2. Against rev-vdW-DF2's, lengths are +0.9% in RPBE, +0.3% in BEEF-vdW, -0.9% in r²SCAN+rVV10. The guest is counted from BH3 less 3/2 H2, in the gas, and the atom that it replaces from ferromagnetic solid Co, which needn't be in equilibrium with this compound.", "search": "One Co atom was replaced in each of 4 of its planes. At each site, PET-MAD relaxed 32 starts up to 1.5 Å off the site, and DFT the lowest one or two that stayed within 2.4 Å of it and left the other atoms on theirs. Any structure in which whole planes of the film had slid was set aside, even if lower, since these values are for the unfaulted film. The guest may be lower between the atoms, on top of the face, or where a neighbour has filled the site, none of which is sought here, and nor is any barrier.", "known_errors": ["Our check against measurements, mostly quoted ones, had only lone atoms in pure metals, with no halogen and only two on a lattice site. It added the interstitials' zero-point energies. For the deepest H's energy against the enthalpy of solution in the bulk, in 14 cases (H), rev-vdW-DF2 was off by a mean 0.11 eV (24% of their mean size), and by 21% in the changes between them, which met our mark. The first figure is 42% in RPBE, 52% in BEEF-vdW and 23% in r²SCAN+rVV10. For the face's state against the deepest, beside the enthalpy of segregation, in 15 cases (C, S, Si and H), rev-vdW-DF2 was off by a mean 0.29 eV (23% of their mean size), and by 56% in the changes between them, which missed our mark. The first figure is 25% in RPBE, 25% in BEEF-vdW and 30% in r²SCAN+rVV10. Those on a lattice site were off by 0.70 eV (50%) and 0.75 eV (79%), against measurements that we had marked beforehand as weak.", "In random samples, the differences between a case's states and tops moved by a mean 0.01 eV (1% of their mean size) and at most 0.10 eV, in 174 cases, with two more k-points each way in rev-vdW-DF2. Lone atoms' formation energies then moved by a mean 0.01 eV (1% of their mean size) and at most 0.14 eV, in 171 cases. The Bader charges' grid wasn't tested.", "Our DFT code, a second code with its own datasets, differed on the energies between states and tops by a mean 0.02 eV (1% of their mean size) and at most 0.14 eV, in 122 cases, and in r²SCAN+rVV10 by a mean 0.02 eV (1% of their mean size) and at most 0.15 eV, in 122 cases. It didn't repeat the formation energies.", "On lattice sites, a larger slab moved those differences in rev-vdW-DF2 by a mean 0.11 eV (13% of their mean size) and at most 0.53 eV, in 18 cases, and the formation energies by a mean 0.09 eV (5% of their mean size) and at most 0.59 eV, in 20 cases.", "Between the atoms, a larger slab moved those differences in rev-vdW-DF2 by a mean 0.08 eV (4% of their mean size) and at most 0.37 eV, in 9 cases, and the formation energies by a mean 0.05 eV (4% of their mean size) and at most 0.20 eV, in 9 cases.", "With three times the starts, on the same potential, 1 of 119 states and 1 of 15 tops were new or over 0.05 eV lower."], "sites": [{"site_under_the_outermost_atoms_Å": 0.1, "the_guest_lies": "in the site", "formation_energy_eV": {"rev-vdW-DF2": 0.25, "RPBE": 0.57, "BEEF-vdW": 0.51, "r²SCAN+rVV10": 0.12, "range": "0.45 eV, 124% of their mean size", "signs": "agree"}, "energy_over_that_at_4.3_Å_eV": {"rev-vdW-DF2": -1.99, "RPBE": -1.87, "BEEF-vdW": -2.02, "r²SCAN+rVV10": -2.29, "range": "0.42 eV, 21% of their mean size", "signs": "agree"}, "in_rev-vdW-DF2": {"move_off_the_site_Å": 0.54, "height_over_the_clean_face's_outermost_atoms_Å": -0.44, "nearest_neighbours_Å": {"Co": [2.12, 2.14], "Si": [2.17, 2.19, 2.21, 2.24]}, "bader_charge_e": -0.83, "largest_move_of_a_film_atom_Å": 0.2, "it_and_its_neighbours_Å": "B 0.00 0.00 -0.44; Co 0.93 0.83 -2.15; Co -1.21 1.72 -0.84; Si 0.95 1.88 0.07; Si -2.13 -0.46 -0.66; Si 2.18 -0.39 -0.48; Si 0.08 -1.32 -2.24"}}, {"site_under_the_outermost_atoms_Å": 0.9, "the_guest_lies": "beside or over the vacancy, rather than in it", "formation_energy_eV": {"rev-vdW-DF2": 1.27, "RPBE": 1.53, "BEEF-vdW": 1.55, "r²SCAN+rVV10": 1.22, "range": "0.33 eV, 24% of their mean size", "signs": "agree"}, "energy_over_that_at_4.3_Å_eV": {"rev-vdW-DF2": -0.97, "RPBE": -0.91, "BEEF-vdW": -0.98, "r²SCAN+rVV10": -1.19, "range": "0.28 eV, 28% of their mean size", "signs": "agree"}, "in_rev-vdW-DF2": {"move_off_the_site_Å": 1.4, "height_over_the_clean_face's_outermost_atoms_Å": 0.31, "nearest_neighbours_Å": {"Co": [1.94], "Si": [2.09, 2.12, 2.37]}, "bader_charge_e": -0.64, "largest_move_of_a_film_atom_Å": 0.23, "it_and_its_neighbours_Å": "B 0.00 0.00 0.31; Co 1.35 -1.34 -0.08; Si -1.97 0.67 0.10; Si -0.79 -1.69 -0.69; Si 2.20 0.80 -0.01"}}, {"site_under_the_outermost_atoms_Å": 3.0, "outcome": "No minimum was found with the guest on that site. DFT's starts ended 3 with one of the film's atoms moved by over 1.5 Å."}, {"site_under_the_outermost_atoms_Å": 4.3, "the_guest_lies": "beside or over the vacancy, rather than in it", "formation_energy_eV": {"rev-vdW-DF2": 2.24, "RPBE": 2.44, "BEEF-vdW": 2.52, "r²SCAN+rVV10": 2.41, "range": "0.28 eV, 12% of their mean size", "signs": "agree"}, "in_rev-vdW-DF2": {"move_off_the_site_Å": 0.99, "height_over_the_clean_face's_outermost_atoms_Å": -3.96, "nearest_neighbours_Å": {"Co": [2.01, 2.06, 2.22], "Si": [2.06, 2.06]}, "bader_charge_e": -0.61, "largest_move_of_a_film_atom_Å": 0.34, "it_and_its_neighbours_Å": "B 0.00 0.00 -3.96; Co -1.00 -1.23 -5.20; Si 1.18 -1.63 -4.42; Co -1.88 -0.01 -3.11; Si 0.21 0.06 -1.91; Co 2.08 -0.01 -3.17"}}], "doubts": ["Some of these results are doubtful; see the notes after them."], "notes_on_the_results": {"doubts": ["The clean slab may be a magnet, as its test with spin gave no usable energy."]}, "run_times": ["rev-vdW-DF2 single points on a crystal at several volumes in VASP, 2 runs (2 to 8 atoms): 432 to 525 s each on 16 vCPUs (AMD EPYC).", "RPBE single points on a crystal at several volumes in VASP, 2 runs (2 to 8 atoms): 76 to 93 s each on 16 vCPUs (AMD EPYC).", "BEEF-vdW single points on a crystal at several volumes in VASP, 2 runs (2 to 8 atoms): 399 to 598 s each on 16 vCPUs (AMD EPYC).", "r²SCAN+rVV10 single points on a crystal at several volumes in VASP, 2 runs (2 to 8 atoms): 214 to 354 s each on 16 vCPUs (AMD EPYC).", "a search with the learned potential PET-MAD, 5 runs (80 atoms): 71 to 141 s each on 16 vCPUs (AMD EPYC).", "rev-vdW-DF2 relaxation of a slab in VASP, with the learned potential PET-MAD choosing the steps, 10 runs (80 atoms): 788 to 5,555 s each on 16 vCPUs (AMD EPYC).", "rev-vdW-DF2 single point on a slab in VASP, with Bader's charges by critic2, 5 runs (80 atoms): 527 to 875 s each on 16 vCPUs (AMD EPYC, Intel Xeon).", "RPBE, BEEF-vdW and r²SCAN+rVV10 single points on a slab in VASP, 4 runs (80 atoms): 2,099 to 3,483 s each on 16 vCPUs (AMD EPYC, Intel Xeon).", "rev-vdW-DF2 test for spin in VASP, 4 runs (80 atoms): 2,081 to 7,568 s each on 16 vCPUs (AMD EPYC).", "rev-vdW-DF2 relaxation of a molecule, and its single points in four functionals, in VASP, 2 runs (2 to 4 atoms): 132 to 462 s each on 16 vCPUs (AMD EPYC)."]}